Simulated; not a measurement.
{"formula": "C20H16Br2CuN8S2", "space_group": "P-1", "property": "Bader charges", "method": {"name": "r²SCAN+rVV10, with Bader's analysis of the density", "program": "our DFT code", "known_error": "In our tests on over 100 crystals, our DFT code's and VASP's mean charges of an element differed by 0.01 e in the median, and by about 0.3 e at most, in perchlorates, where our DFT code's match a calculation with all the electrons."}, "notes": ["Sites are numbered by element in the order of the structure's list, and are given only where an element's atoms differ by 0.05 e or more.", "A Bader charge is not an oxidation state: in a salt it's usually smaller, and in an alloy it also counts how the atoms share the space.", "Our own script averages the atoms' charges, and gives any maximum of the density on a bond between two like atoms of a non-metal or metalloid to those atoms.", "The remaining notes are on the crystal's structure and ground state.", "r²SCAN binds monovalent Cu in halides too weakly against divalent Cu and the metal, by 0.3 to 0.5 eV for each Cu atom in our tests against measurement. So it makes the real CuCl, CuBr and CuI unstable, and halides with less Cu too stable.", "Without a U, the gap in r²SCAN+rVV10 of a compound with moments on an open d shell can be several times too narrow.", "r²SCAN+rVV10 can choose the wrong magnetic order, or give one to a crystal that really has none."], "caution": "The crystal's structure or ground state is in some doubt; see the notes after the results.", "structure": {"cell": {"a": 6.627, "b": 8.34, "c": 11.255, "alpha": 98.4, "beta": 105.22, "gamma": 108.41}, "sites": [["Cu", "1a", 0, 0, 0], ["C", "2i", 0.0242, 0.8028, 0.2008], ["C", "2i", 0.0183, 0.4481, 0.7123], ["C", "2i", 0.0706, 0.6253, 0.692], ["C", "2i", 0.1953, 0.0112, 0.3771], ["C", "2i", 0.2972, 0.1062, 0.51], ["C", "2i", 0.3208, 0.0201, 0.6078], ["C", "2i", 0.373, 0.2887, 0.5405], ["C", "2i", 0.4166, 0.1154, 0.7339], ["C", "2i", 0.4687, 0.383, 0.6666], ["C", "2i", 0.4901, 0.2968, 0.7636], ["N", "2i", 0.066, 0.9537, 0.1695], ["N", "2i", 0.0815, 0.6922, 0.38], ["N", "2i", 0.1041, 0.8331, 0.3295], ["N", "2i", 0.1728, 0.0831, 0.2799], ["H", "2i", 0.0239, 0.3078, 0.2682], ["H", "2i", 0.0263, 0.617, 0.5904], ["H", "2i", 0.2501, 0.7029, 0.7391], ["H", "2i", 0.2651, 0.8794, 0.5844], ["H", "2i", 0.3547, 0.3544, 0.4645], ["H", "2i", 0.4339, 0.0485, 0.8096], ["H", "2i", 0.4387, 0.6289, 0.138], ["H", "2i", 0.4738, 0.4755, 0.309], ["S", "2i", 0.0975, 0.4171, 0.867], ["Br", "2i", 0.366, 0.2284, 0.0636]], "relaxed_in": "r²SCAN+rVV10", "starting_structure": "a measured one from the Crystallography Open Database"}, "values": {"mean_charges_e": {"Cu": 0.96, "C": 0.22, "N": -0.79, "H": 0.08, "S": 0.42, "Br": -0.56}, "charges_of_unlike_sites_e": {"C1": 0.86, "C2": 0.54, "C3": -0.03, "C4": 1.01, "C5": 0.01, "C6": -0.04, "C7": -0.02, "C8": -0.04, "C9": -0.04, "C10": -0.05, "N1": -0.8, "N2": -0.73, "N3": -0.93, "N4": -0.7}, "mean_basin_volumes_Å3": {"Cu": 15.4, "C": 9.6, "N": 12.5, "H": 6.3, "S": 24.5, "Br": 38.8}}, "ground_state": {"method": "r²SCAN+rVV10", "program": "our DFT code", "energy_above_hull_meV_per_atom": 296, "magnetic_order": "ferromagnetic", "kind_of_order_is_decided_in_this_method": false}, "notes_on_the_results": {"notes": ["The basins leave out 3% of the cell, where the density is under 0.001 electrons per bohr³.", "The remaining notes are on the crystal's structure and ground state.", "Its volume ends 5% smaller than in the measured structure from which it began. The calculation leaves out thermal and zero-point expansion.", "The magnetic order is undecided, since the lowest states are too close to rank with confidence.", "The gap depends on the order: in r²SCAN+rVV10 and on the same k-points, another state, with opposed spins and no net moment, has a gap that is 0.06 eV wider."]}, "run_times": {"this_property": ["Our DFT code, r²SCAN+rVV10 single point with Bader charges (49 atoms, 90 k-points, spin-polarised): 1.8 min on 16 vCPUs (AMD EPYC)."]}}